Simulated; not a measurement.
{"formula": "K2ReH9", "space_group": "P-62m", "property": "relaxed structure and ground state", "method": {"name": "r²SCAN+D4", "program": "dft", "in_general": "The crystal is relaxed with density functional theory in a plane-wave PAW code, using r²SCAN+D4, with spin. That is r²SCAN, a meta-GGA functional, with the D4 correction for dispersion forces. DFT starts from a learned potential's guess (PET-MAD or PET-OMat) where that lies near the starting structure, and from the starting structure too where the guess goes far. A few collinear magnetic orders are tried wherever a moment survives, and the relaxation keeps the starting symmetry unless such an order lowers it. All this is at 0 K, for perfectly ordered crystals, without zero-point energy, spin–orbit coupling or a Hubbard U. D4 adds an attraction between pairs of atoms, whose strength goes by their elements, their numbers of neighbours and their estimated charges, and a term for triples. For many elements the pairs' strength can change abruptly with the number of neighbours, which put steps of up to 40 meV per atom in the energies of their measured crystals as we scaled the cells. Such steps turned up with Be, Na, Mg, K, Ca, Cr, Mn, Fe, Co, Ni, Rb, Sr, Tc, Ru, Pd, In, Sn, Cs, Ba, Eu, Re, Os, Tl and Pb, though seldom with some of them. Smaller ones, of up to about 7 meV per atom, also turned up with some of the other elements, most often Mo and W."}, "notes": ["The dispersion term of r²SCAN+D4 can change abruptly with an atom's number of neighbours. As we scaled measured crystals' cells, this put steps of up to 12 meV per atom in the energies of some with K, and of up to 10 meV per atom in the energies of some with Re. We didn't check this crystal or its elements' references for such a step. One could make its cell and energy wrong."], "structure": {"cell": {"a": 9.452, "c": 5.472}, "sites": [["K", "3f", 0.4075, 0, 0], ["K", "3g", 0.7371, 0, 0.5], ["Re", "1a", 0, 0, 0], ["Re", "2d", "1/3", "2/3", 0.5], ["H", "3f", 0.823, 0, 0], ["H", "6i", 0.1277, 0, 0.2171], ["H", "6k", 0.1428, 0.5085, 0.5], ["H", "12l", 0.2217, 0.6901, 0.2767]], "relaxed_in": "r²SCAN+D4", "starting_structure": "a measured one from the Crystallography Open Database", "before_relaxation": {"space_group": "P-62m", "cell": {"a": 9.599, "c": 5.549}, "sites": [["K", "3f", 0.4124, 0, 0], ["K", "3g", 0.7373, 0, 0.5], ["Re", "1a", 0, 0, 0], ["Re", "2d", "1/3", "2/3", 0.5], ["H", "3f", 0.825, 0, 0], ["H", "6i", 0.1288, 0, 0.2077], ["H", "6k", 0.1442, 0.5127, 0.5], ["H", "12l", 0.2238, 0.6916, 0.2805]]}}, "values": {"volume_Å3_per_atom": 11.76, "density_g_per_cm3": 3.22, "formation_energy_eV_per_atom": -0.337, "band_gap_eV": 5.63, "least_direct_gap_eV": 5.74, "magnetic_order": "none"}, "measured": ["Measured at an unlisted temperature: a = 9.599 Å and c = 5.549 Å (Bronger et al., Zeitschrift für anorganische und allgemeine Chemie 625, 1143, 1999; COD 1520899). The relaxed volume is 4.4% smaller. In the measured cell, the relaxed fractional coordinates put every atom within 0.06 Å of its measured place."], "notes_on_the_results": {"notes": ["Relaxed K₂ReH₉: space group P-62m, 36 atoms in the primitive cell, 11.76 Å³ per atom, 3.22 g/cm³", "Neighbours: K1 has 14 H at 2.87 to 2.99 Å. K2 has 14 H at 2.65 to 3.07 Å. Re1 and Re2 have 9 H at 1.67 to 1.70 Å [ReH₉ tricapped trigonal prism]. H1 has 1 Re at 1.67 Å and 2 K at 2.85 Å. H2 and H4 have 1 Re at 1.69 to 1.70 Å and 3 K at 2.65 to 2.97 Å. H3 has 1 Re at 1.67 Å and 4 K (2 at 2.99, 1 at 3.05 and 1 at 3.07 Å). The shortest K–Re distance is 3.53 Å.", "Formation energy: −0.337 eV per atom, from bcc K (space group Im-3m), hcp Re (space group P6_3/mmc) and H₂ molecules.", "Magnetism: no moments survive from a start with parallel spins.", "Band gap (r²SCAN+D4): 5.63 eV, indirect, from L to K. The least direct gap is 5.74 eV, at H."]}, "run_times": {"this_calculation": ["The learned potential PET-MAD, first guess at the structure, which DFT may not use (36 atoms): 11 s on 4 vCPUs (AMD EPYC).", "r²SCAN+D4 single point (36 atoms, 36 k-points, spin-polarised): 50 s on 4 vCPUs (AMD EPYC).", "r²SCAN+D4 single point (36 atoms, 112 k-points): 15 s on 16 vCPUs (Intel Xeon).", "r²SCAN+D4 relaxation (36 atoms, 36 k-points, 5 steps): 7 s on 16 vCPUs (AMD EPYC).", "r²SCAN+D4 single point with band energies, 2 runs (36 atoms, 45 k-points): 10 s (bands at 34 k-points) and 17 s (bands at 47 k-points) on 16 vCPUs.", "Together these used 17 vCPU-minutes."]}}